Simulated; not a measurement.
{"formula": "FeNi4Rh", "space_group": "Amm2", "property": "magnetic ground state among collinear orders", "method": {"name": "r²SCAN", "program": "dft", "known_error": "On metals of V to Ni other than oxides and halides in our tests, it told rightly whether a magnet has a net moment or is an antiferromagnet in 82 of 96, made strong magnets' net moments 14% too large on average, and gave moments to 13 of 22 that have no magnetic order. Its competing phases and elements may have used any of our builds. Put on one zero, their energies agreed within 0.13 meV per atom in nine of ten, but about one magnetic run in fifty ended in another state."}, "notes": ["The moments are spins alone, and a site's is that within a sphere whose radius is about 0.4 of its atom's shortest bond.", "A label such as Ni1 counts that element's sites, in the structure's order.", "Moments that are too large can reverse the polarisation's sign, as they do in iron.", "r²SCAN puts the magnetic metals Cr, Fe and Co too low in energy beside many of their compounds, so one that has been made can seem unstable, most of all where that element is among its competing phases.", "In our tests r²SCAN made most magnetic metals' net moments too large, a few by over half. A weak moment can be several times too large, and even a large one may not be real."], "caution": "Some of these results are doubtful; see the notes after them.", "structure": {"cell": {"a": 4.093, "b": 7.588, "c": 4.4}, "sites": [["Fe", "2a", 0, 0, 0], ["Ni", "4d", 0, 0.1712, 0.4864], ["Ni", "4e", 0.5, 0.1698, 0.1629], ["Rh", "2b", 0.5, 0, 0.6552]], "relaxed_in": "r²SCAN", "starting_structure": "a calculated one from the Alexandria database"}, "values": {"magnetic_order": "ferromagnetic", "kind_of_order_is_decided_in_this_method": true, "net_moment_μB_per_formula_unit": 6.81, "magnetisation_T": 1.16, "site_moments_μB": {"Fe": 3.16, "Ni1": 0.79, "Ni2": 0.84, "Rh": 0.81}, "spin_polarisation_at_fermi_level_percent": -63, "list_of_orders": [{"order": "parallel spins", "energy_meV_per_magnetic_atom": 0}, {"order": "spins opposed in none of the Fe–Fe pairs at 4.09 Å and 1/3 at 4.39 Å", "energy_meV_per_magnetic_atom": 59}, {"order": "spins opposed in none of the Fe–Fe pairs at 4.09 Å and 2/3 at 4.39 Å", "energy_meV_per_magnetic_atom": 103}, {"order": "spins opposed in all of the Fe–Fe pairs at 4.09 Å and none at 4.39 Å", "energy_meV_per_magnetic_atom": 106}]}, "ground_state": {"method": "r²SCAN", "program": "dft", "energy_above_hull_meV_per_atom": 30}, "notes_on_the_results": {"notes": ["By their coarse meshes of k-points, the list's energies can be several meV off.", "The polarisation is averaged over about 0.1 eV, and is negative since it favours the minority spin.", "This is the lowest state found from nine collinear starts. The list's distances and energies, per Fe or Ni atom, are from rougher runs with fewer k-points, on the structure relaxed from parallel spins. With the two compared states relaxed and with the full k-points, the best other state of short period (spins opposed in all of the pairs at 4.09 Å and none at 4.39 Å) lies 96 meV per Fe or Ni atom higher. An order that turns over less often, as with two layers up and two down, or unevenly, as with one spin in four, lies closer to parallel spins, at +59 meV per Fe or Ni atom in the rougher runs, but isn't counted as the best other state. The list leaves out further states, from +112 up.", "The ground state leaves out spin–orbit coupling, which is strong on Rh, and can change or remove the moments, and with them the order and any gap."]}}